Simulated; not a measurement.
{"formula": "CdIn4As4Se", "space_group": "R3m", "property": "point defect", "of": {"defect": "Cd on In's site", "site": ["In", "3a", 0, 0, 0.5978]}, "method": {"name": "r²SCAN+rVV10 supercell at one k-point, searched from several starting structures in PBEsol, corrected for its size, and set against HSE06's band edges", "program": "VASP 6.6.1, with our DFT code for the band edges and the permittivity, and pydefect 0.10.1 for the correction"}, "notes": ["Only the nearest neighbours are listed, so longer bonds may be left out."], "caution": "Some of these results are doubtful; see the notes after them.", "values": {"host_band_gap_eV": 0.43, "stable_charges": [0, -1], "transition_levels": [{"charges": "0/-1", "above_valence_band_eV": 0.04, "below_conduction_band_eV": 0.39, "kind": "shallow acceptor"}], "formation_energy_with_fermi_level_at_valence_band_top_eV": {"0": 0.43, "-1": 0.47}, "formation_energy_with_fermi_level_in_mid_gap_eV": 0.25, "growth_for_these_energies": {"favours_the_defect": "most", "chemical_potentials_from_elements_at_0_K_eV": {"Cd": -0.17, "In": -0.6}, "in_equilibrium_with": ["the phases into which the crystal would decompose, in its place", "solid InAs from the Materials Project", "solid CdAs from the Materials Project"]}, "opposite_growth": {"chemical_potentials_from_elements_at_0_K_eV": {"Cd": -0.14, "In": 0.0}, "in_equilibrium_with": ["the phases into which the crystal would decompose, in its place", "solid CdSe from the Materials Project", "solid InSe from the Materials Project"], "adds_to_formation_energy_eV": 0.57}}, "structure": {"cell": {"a": 4.299, "c": 52.852}, "sites": [["Cd", "3a", 0, 0, 0], ["In", "3a", 0, 0, 0.1983], ["In", "3a", 0, 0, 0.3986], ["In", "3a", 0, 0, 0.5978], ["In", "3a", 0, 0, 0.7984], ["As", "3a", 0, 0, 0.049], ["As", "3a", 0, 0, 0.2484], ["As", "3a", 0, 0, 0.4488], ["As", "3a", 0, 0, 0.8486], ["Se", "3a", 0, 0, 0.6474]], "relaxed_in": "r²SCAN+rVV10", "starting_structure": "a calculated one, made by putting other elements into a structure from the Materials Project or the Crystallography Open Database and relaxing it with the learned potential PET-OMat"}, "ground_state": {"method": "r²SCAN+rVV10", "program": "our DFT code", "energy_above_hull_meV_per_atom": 8, "magnetic_order": "none"}, "notes_on_the_results": {"notes": ["Charges from +1 to −1 were calculated, in a supercell of 70 atoms whose images lie 11.4 Å apart. There, at one mean-value k-point, away from Γ, VASP relaxed ten defect structures with PBEsol, and then, with r²SCAN+rVV10, the best at each charge that the defect held. A relaxation stops, often at its first step in the second functional, once it is predicted to gain under 4 meV more in the first or 8 meV in the second, and that gain is counted. One that runs out of steps may have up to 50 meV left. The size correction (after Kumagai and Oba) uses a static permittivity of 12.9 to 13.0 by axis, from our DFT code's perturbation theory with r²SCAN. That functional gives this crystal a direct gap of only 0.16 eV, so the permittivity is a rough one, from a coarse k-mesh that avoids the points of high symmetry. Of three sites it is on the one that is lowest at a charge of −1, by 0.13 and 0.46 eV in PBEsol. Its other charges were started only there, and on another site its levels may differ. Of the four sites that In has, only three were calculated.", "Aligned by the mean electrostatic potential, HSE06's valence-band top lies 0.14 eV below r²SCAN+rVV10's, and its conduction-band bottom 0.16 eV above r²SCAN+rVV10's, whose gap is 0.13 eV with the supercell's settings. Unless it is said below, a deep level stays put while those edges move, so its depth changes by that edge's shift.", "The level (0/−1) is shallow: no deeper state of its hole was found by a search that began in PBEsol, and a hydrogen-like model with a calculated band mass of 0.5 free-electron masses binds it by roughly 0.041 eV.", "At a charge of −1, it has 3 As at 2.62 Å and 1 Se at 2.64 Å, where In had 3 As at 2.62 Å and 1 Se at 2.62 Å.", "These energies put the crystal 8 meV per atom above its competing phases of other formulas, which is within the functional's error, so it is taken as level with them, which narrows the chemical potentials' range or fixes them.", "The remaining notes are on the crystal's structure and ground state.", "In r²SCAN+rVV10, a gap as narrow as this crystal's is often half the real one, or less."], "on_the_method": {"known_error": "This sort of defect wasn't checked systematically, but donors' levels deeper than 0.1 eV were 0.4 eV from measured ones on average, and anion vacancies' 0.6 eV; formation energies were 0.5 eV off for Schottky and Frenkel pairs, nearly all in halides, and a like calculation of neutral oxygen vacancies was 0.8 eV off."}}, "run_times": {"this_property": ["Our DFT code, r²SCAN single point, 2 runs (10 atoms): 9 s (49 k-points) and 22 s (169 k-points) on 4 vCPUs (AMD EPYC).", "Our DFT code, r²SCAN single point with band energies, 3 runs (10 atoms, 100 k-points): from 14 s (bands at 8 k-points) to 24 s (bands at 55 k-points) on 4 vCPUs (AMD EPYC), summing to 55 s.", "Our DFT code, HSE06 single point (10 atoms, 64 k-points): 96 s on 16 vCPUs (Intel Xeon).", "Our DFT code, HSE06 single point with band energies (10 atoms, 64 k-points, bands at 3 k-points): 1.9 min on 16 vCPUs (Intel Xeon 6975P-C).", "Our DFT code, r²SCAN single point with band energies (10 atoms, 100 k-points, bands at 4 k-points): 31 s on 4 vCPUs (Intel Xeon Platinum 8124M).", "Our DFT code, r²SCAN DFPT permittivity and Born charges with their ground state (10 atoms, 25 k-points): 6.9 min on 4 vCPUs (AMD EPYC).", "Our DFT code, r²SCAN DFPT Γ-point phonons with their ground state (10 atoms, 25 k-points): 43 min on 4 vCPUs (Intel Xeon Platinum 8488C).", "pydefect, finite-size charge corrections, 9 runs: 2 to 3 s each on 4 vCPUs, summing to 25 s.", "Its runs, timed or not, include those on the perfect crystal, and any on an element, but not those behind its hull of competing phases."]}}